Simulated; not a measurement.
{"formula": "Sc5Au2Si2", "space_group": "Cmce", "property": "relaxed structure and formation energy", "method": {"name": "r²SCAN", "program": "our DFT code", "known_error": "On alloys and other crystals with few anions or none in our tests, it missed measured formation enthalpies by 0.05 eV per atom and volumes by 1.5% on average. Its competing phases and elements may have used any of our builds. Put on one zero, their energies agreed within 0.13 meV per atom in nine of ten, but about one magnetic run in fifty ended in another state."}, "notes": ["A learned potential took the relaxation's first steps, and DFT finished it. No distortion of lower symmetry was looked for, except any that an order of spins or orbitals brings, so the crystal may be unstable against one.", "The values with spin–orbit coupling rest on a further run, with no atom moved. All the others leave it out. In our tests on six compounds, our DFT code and VASP differed by 0.01 eV per atom on average in the coupling's effect on the formation energy.", "The hull is built from a list of measured and predicted phases of these elements, in the same method. Most of those were relaxed by a learned potential and then loosely by DFT, which in a few left the potential's cell as it was.", "In our tests the cohesive energies of 22 transition metals missed by 0.4 eV per atom on average, and a compound carries its elements' errors in proportion.", "The states at the Fermi level are averaged over about 0.1 eV.", "A label such as Sc1 counts that element's sites, in the structure's order.", "The formation energy is relative to hcp Sc (ferromagnetic in r²SCAN, unlike the real metal; the moments lower that metal by about 40 meV per Sc atom), fcc Au and diamond Si.", "Our list of phases has no other structure of this formula, so none was compared."], "values": {"formation_energy_eV_per_atom": -0.815, "energy_above_hull_meV_per_atom": 24, "cohesive_energy_eV_per_atom": 4.85, "band_gap_eV": 0.0, "states_at_fermi_level_per_eV_per_atom": 0.69, "unenhanced_sommerfeld_coefficient_mJ_per_K2_per_mol_of_atoms": 1.64, "density_g_per_cm3": 6.28, "volume_Å3_per_atom": 19.83, "magnetic_order": "none", "formation_energy_with_spin_orbit_eV_per_atom": -0.834, "band_gap_with_spin_orbit_eV": 0.0, "states_at_fermi_level_with_spin_orbit_per_eV_per_atom": 0.69, "dimensions_of_bonding": 3, "is_polar": false, "nearest_neighbours_Å": {"Si–Si": 2.44, "Sc–Si": 2.77, "Sc–Au": 2.79}, "neighbours": {"Sc1": "4 Si at 2.77 Å, 2 Au at 3.08 Å and 8 Sc (4 at 3.20 and 4 at 3.25 Å)", "Sc2": "3 Si (1 at 2.77, 1 at 2.87 and 1 at 2.88 Å), 3 Au (1 at 2.79, 1 at 2.84 and 1 at 2.88 Å) and 8 Sc at 3.20 to 3.65 Å", "Au": "7 Sc at 2.79 to 3.08 Å", "Si": "1 Si at 2.44 Å and 8 Sc (4 at 2.77, 2 at 2.87 and 2 at 2.88 Å)"}, "shortest_distances_of_other_pairs_Å": {"Au–Au": 3.68}, "lowest_mixture_of_other_formulas": [{"formula": "Sc5Si3", "space_group": "P6_3/mcm", "share_of_atoms": 0.444, "formation_energy_eV_per_atom": -0.81, "structure_is_from": "the Materials Project"}, {"formula": "ScAu", "space_group": "Cmcm", "share_of_atoms": 0.444, "formation_energy_eV_per_atom": -0.86, "structure_is_by_analogy": true}, {"formula": "ScSi", "space_group": "Cmcm", "share_of_atoms": 0.111, "formation_energy_eV_per_atom": -0.87, "structure_is_from": "the Materials Project"}], "energy_above_that_mixture_meV_per_atom": 24}, "structure": {"cell": {"a": 14.618, "b": 6.981, "c": 6.995}, "sites": [["Sc", "4a", 0, 0, 0], ["Sc", "16g", 0.1325, 0.1787, 0.327], ["Au", "8d", 0.2105, 0, 0], ["Si", "8f", 0, 0.1229, 0.6242]], "relaxed_in": "r²SCAN", "before_relaxation": {"source": "a calculated one from the Alexandria database", "space_group": "Cmce", "cell": {"a": 14.68, "b": 6.993, "c": 7.006}, "sites": [["Sc", "4a", 0, 0, 0], ["Sc", "16g", 0.1311, 0.1778, 0.3267], ["Au", "8d", 0.2112, 0, 0], ["Si", "8f", 0, 0.1233, 0.6248]]}}, "notes_on_the_results": {"notes": ["The ScAu in the mixture lies 5 meV per atom below a measured form, which is in space group Pm-3m (COD 1510291).", "The relaxed crystal is itself among the listed phases, one from Alexandria.", "No lower state came from starting with parallel or opposed spins."]}, "run_times": {"relaxation_and_ground_state": ["The learned potential PET-MAD, first guess at the structure, which DFT may not use (18 atoms): 11 s on 4 vCPUs (AMD EPYC).", "Our DFT code, r²SCAN single point, 4 runs (18 atoms): from 31 s (144 k-points, light settings) to 44 s (36 k-points, spin-polarised) on 4 vCPUs (Intel Xeon), summing to 2.5 min.", "Our DFT code, r²SCAN single point, 9 runs: from 8 s (18 atoms, 90 k-points, spin-polarised, light settings) to 36 s (36 atoms, 48 k-points, spin-polarised, light settings) on 16 vCPUs, summing to 2.8 min.", "Our DFT code, r²SCAN relaxation (18 atoms, 120 k-points, 5 steps): 16 s on 16 vCPUs (AMD EPYC).", "Our DFT code, r²SCAN single point with band energies (18 atoms, 144 k-points, bands at 127 k-points): 14 s on 16 vCPUs (AMD EPYC).", "Our DFT code, r²SCAN single point with density of states (18 atoms, 75 k-points, 600-point k-mesh for the density of states): 21 s on 16 vCPUs (Intel Xeon).", "Our DFT code, r²SCAN+SOC single point with density of states (18 atoms, 75 k-points, 600-point k-mesh for the density of states): 42 s on 16 vCPUs (AMD EPYC).", "Together these used 81 vCPU-minutes."]}}